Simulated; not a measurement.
{"property": "adsorption energy", "adsorbate": "O", "adsorbate_name": "oxygen atom", "adsorbate_formula": "O", "surface": "bare amorphous Al₂O₃", "series": ["Adsorption of single atoms on bare amorphous Al₂O₃, changing the element", "Adsorption of OHx on bare amorphous Al₂O₃, changing the number of H", "Adsorption of O on bare Al₂O₃, changing its form and face", "Adsorption of O on amorphous Al₂O₃, changing how the surface is ended"], "definition": "The energy of the slab with one adsorbate, less those of the relaxed clean slab and the free adsorbate, so that a negative one means binding. It has no zero-point, thermal or spin–orbit term.", "method": "Plane-wave PAW DFT, with a dipole correction and Gaussian smearing of 0.01 eV, extrapolated to none. r²SCAN+rVV10 relaxed the slabs at a cutoff of 570 eV with the Γ point. rev-vdW-DF2, RPBE-D3, HSE06-D3 and ωB97M-V are self-consistent single points on those structures, at 510 eV (570 for ωB97M-V). D3 is the dftd3 library's, with zero damping for RPBE and Becke–Johnson damping for HSE06. The free adsorbate is in a box, at Γ. The DFT code's cutoffs are the middle of a smooth edge, and its single points have its search for lower electronic states. The slab's runs have no spin, and that with the adsorbate was tested for a magnetic state.", "slab": "The slab was cut from a glass that the learned potential PET-MAD-S 1.6 quenched from the melt, and that r²SCAN+rVV10 relaxed to zero stress. Its lower part is held, and carries three split water molecules. That potential placed the water, and annealed the slab, and r²SCAN+rVV10 then chose among several forms. Its cell has 36 Al, 57 O and 6 H, and one adsorbate on one side, which is 0.90 per nm².", "search": "The learned potential PET-MAD with D3 proposed poses from 64 starts and 8 further moves. DFT took a few steps in 20 trials, starting with 0 or 2 unpaired electrons, and went on to relax 4. The search didn't look for reactions with the surface or for sites beneath it, which may lie lower. Starts were put in contact, so a barrier may lie between the gas and a structure here.", "known_errors": "Against 25 measured energies of small molecules on bare MgO, TiO₂ and ZnO, r²SCAN+rVV10 passed our check. It missed them by 0.12 eV on average (20% of their mean), always binding too strongly, and changes between like cases by 0.08 eV (23%). The other methods' errors in the energies were 9% in rev-vdW-DF2, 17% in RPBE-D3, 24% in HSE06-D3 and 19% in ωB97M-V. None of those adsorbates was a radical or a reactive fragment, so this case counts as unchecked. In 76 adsorptions of molecules on silicon and, less often, its oxide and nitride, mostly weak ones, the mean differences from our values corrected to CCSD(T) were 8% (0.05 eV) for r²SCAN+rVV10, 10% for rev-vdW-DF2, 12% for ωB97M-V, 15% for RPBE-D3 and 17% for HSE06-D3. In 70 random cases, two searches that were at least as thorough as this one differed by over 0.05 eV in five (by up to 1.2 eV, or about 50%), and in a sixth only one of them found a minimum with the molecule whole. So a lower structure is missed in a few per cent or more. In 25 cases, 1.3 to 2 times the area moved the energy by 0.02 eV on average (1%), and 0.19 at most. In 27 cases on nine crystalline faces, a slab half as thick again moved it by 0.01 eV on average (1%) and 0.08 at most, but on rutile TiO₂(110) the thickness moved it by up to 0.3 eV (12%). ", "notes": ["This is one patch of 1.1 nm² of one glass, whose sites differ from each other and from other patches'."], "adsorption_energy_eV": {"r²SCAN+rVV10": -2.28, "rev-vdW-DF2": -2.59, "RPBE-D3": -2.27, "HSE06-D3": -2.1, "ωB97M-V": -2.14}, "the_same_from_half_of_O2_eV": {"r²SCAN+rVV10": 0.55, "rev-vdW-DF2": 0.49, "RPBE-D3": 0.63, "HSE06-D3": 0.61, "ωB97M-V": 0.54}, "in_r²SCAN+rVV10": {"geometry": {"about": "A bond here is a distance within 0.4 Å of the sum of two covalent radii, or 0.3 Å with H.", "binding": "It is bonded to 1 Al and 1 O of the surface.", "bonds_to_the_surface": {"adsorbate O to surface Al (which had bonds to 3 O)": {"ang": [1.74], "bond_index_ICOBI": [0.59]}, "adsorbate O to surface O (which had bonds to 2 Al)": {"ang": [1.55], "bond_index_ICOBI": [0.97]}}, "height_of_its_lowest_O_over_the_outermost_O_ang": 1.21, "largest_move_in_the_slab_but_for_H_ang": {"Al": 0.35}, "shortest_distance_to_its_periodic_images_ang": 10.36}, "parts_of_the_energy_eV": {"straining_the_slab": 0.66, "joining_the_two_in_those_shapes": -2.94}, "rVV10's_term_within_the_whole_eV": -0.05, "bader_charges_e": {"net_on_the_adsorbate's_atoms": -0.74, "at_its_closest_bonds_before_and_after": {"surface Al (which had bonds to 3 O)": [2.54, 2.57], "surface O (which had bonds to 2 Al)": [-1.68, -1.0]}}, "shift_of_the_vacuum_level_on_adsorption_eV": 0.33, "moments_muB": {"free_adsorbate": 2.0, "clean_slab": 0.0, "slab_with_the_adsorbate": 0.0, "of_which_on_the_adsorbate_by_hirshfeld": 0.0}, "vibrations": {"about": "Harmonic and unscaled. The slab is fixed but for atoms bonded to the adsorbate (unless 6.5 or more times as heavy as their partner), so some modes are partly the slab's. The zero-point change is with all of it fixed. The adsorbed list has only modes with over 12% of their kinetic energy on the adsorbate. Modes against the surface are rough, and those under 100 cm⁻¹ aren't listed.", "adsorbed_per_cm": [923], "change_of_zero_point_energy_on_adsorption_eV": 0.08}, "other_relaxed_structures": [{"binding": "It is bonded to 2 Al and 1 O of the surface. Within the slab 1 Al–O bond opened and 1 Al–O bond formed.", "closest_bonds": ["adsorbate O to surface Al (which had bonds to 4 O), 1.79 Å", "adsorbate O to surface O (which had bonds to 3 Al), 1.55 Å"], "energy_from_the_same_zero_eV": -2.28}], "structure": {"about": "In Å, from the slab's nearest atom, with z along the outward normal.", "cell_ang": [[10.363, 0.0, 0.0], [-0.074, 10.699, 0.0], [0.0, 0.0, 27.0]], "adsorbate": ["O 0.85 -0.48 1.21"], "nearest_atoms_of_the_slab": ["O 0.00 0.00 0.00", "Al 1.80 0.03 -0.17", "O -0.01 -2.62 -0.65", "Al -1.04 -1.21 -0.97", "O 2.37 -1.27 -1.24", "O 2.87 1.28 -0.50", "Al 1.20 -2.21 -2.17", "O -0.17 -1.02 -2.55", "O -2.24 0.19 -1.21", "Al 4.05 -1.48 -1.67"]}}, "orbital_levels_from_the_vacuum_eV": {"about": "A thin slab's edges differ from a thick crystal's, and may be those of either face. An empty level within 1.2 eV of the vacuum is left out.", "r²SCAN+rVV10": {"clean_slab_over_the_whole_zone": {"highest_filled": -7.2, "lowest_empty": -2.87}, "free_adsorbate": {"highest_filled": -7.89, "lowest_empty": -5.43}, "with_the_adsorbate_on_the_mesh": {"highest_filled": -6.66, "lowest_empty": -3.2, "shares_of_those_on_the_adsorbate": [0.66, 0.01]}}, "HSE06": {"clean_slab_over_the_whole_zone": {"highest_filled": -8.03, "lowest_empty": -2.64}, "free_adsorbate": {"highest_filled": -9.06, "lowest_empty": -4.72}, "with_the_adsorbate_on_the_mesh": {"highest_filled": -7.68, "lowest_empty": -2.96, "shares_of_those_on_the_adsorbate": [0.64, 0.0]}}}, "runs_below": "They are those on the slab with its adsorbate, and any that ran out of memory. The references' had like inputs, and are left out with their warnings. The first steps were stopped after six on purpose, which the DFT code can call a failure.", "run_times": ["search for poses with the learned potential PET-MAD-S 1.6.0 and D3 (100 atoms): 420 s on 16 vCPUs (Intel Xeon).", "r²SCAN+rVV10 first steps from several poses in the DFT code, 5 runs (100 atoms): 227 to 292 s each on 8 vCPUs (AMD EPYC, Intel Xeon).", "r²SCAN+rVV10 relaxation, 3 runs (100 atoms): 29 to 59 s each on 8 vCPUs (AMD EPYC).", "r²SCAN+rVV10 forces at displaced structures, for vibrations, in the DFT code (100 atoms): 420 s on 8 vCPUs (AMD EPYC).", "r²SCAN+rVV10 single point, 2 runs (100 atoms): 77 to 149 s each on 8 vCPUs (AMD EPYC).", "rev-vdW-DF2 and RPBE single points (100 atoms): 48 s on 8 vCPUs (AMD EPYC).", "HSE06 single point (100 atoms): 14 s on one H200.", "ωB97M-V single point (100 atoms): 20 s on one H200."]}